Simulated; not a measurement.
{"formula": "Fr2MnF6", "space_group": "Fm-3m", "property": "refractive index and optical absorption", "method": {"name": "r²SCAN+U by independent particles, moved to HSE06's gap, without excitons, local fields, phonons or spin–orbit coupling", "program": "dft", "known_error": "We have no test on magnets, and in our tests on 54 other crystals with direct gaps over 1.2 eV, it missed the refractive index measured below the gap by 3% on average."}, "notes": ["In a magnet one shift for all transitions is crude, and those within an ion's own shell, which colour many such crystals, are missing.", "Spin–orbit coupling, which is left out, narrows the band gap by an estimated 0.22 eV, and may move the onsets by as much.", "The onsets share the error of HSE06's gap. In our tests on 44 magnetic insulators of 3d metals, HSE06 missed the measured gap, mostly an edge of absorption, by 0.7 eV on average, and was usually too wide.", "The remaining notes are on the crystal's structure and ground state.", "Nearly all the compounds of Fr from which the hull is built are copies of like elements' compounds, so a missing competing phase is likelier than usual.", "In our tests on five chlorides and bromides, the gap in r²SCAN with a U was up to 1.5 eV too narrow. We have tested no fluoride, whose gap may be several eV too narrow.", "With spin–orbit coupling a gap in r²SCAN+U is usually too narrow, so it needn't be nearer the real one than the gap without.", "r²SCAN+U can choose the wrong magnetic order, or give one to a crystal that really has none."], "caution": "The crystal's structure or ground state is in some doubt; see the notes after the results.", "values": {"refractive_index_at_long_wavelengths": 1.55, "electronic_permittivity": 2.41, "refractive_index_at_589_nm": 1.57, "abbe_number": 50, "onset_of_direct_absorption_at_1_per_μm_eV": 6.17, "onset_above_band_gap_eV": 0.74, "onset_of_direct_absorption_at_10_per_μm_eV": 6.4, "direct_absorption_at_589_nm_per_μm": 0, "efficiency_of_an_ideal_solar_cell_0.5_μm_thick_by_direct_absorption_percent": 0.0}, "structure": {"cell": {"a": 9.151}, "sites": [["Fr", "8c", 0.25, 0.25, 0.25], ["Mn", "4a", 0, 0, 0], ["F", "24e", 0.1985, 0, 0]], "relaxed_in": "r²SCAN+U (U = 1.7 eV on Mn)", "starting_structure": "a guess, made by putting other elements into another crystal's structure, with its cell estimated from like compounds, by learned potentials and a fit to DFT's volumes"}, "ground_state": {"method": "r²SCAN+U", "program": "dft", "energy_above_hull_meV_per_atom": 0, "magnetic_order": "ferromagnetic", "kind_of_order_is_decided_in_this_method": false}, "notes_on_the_results": {"notes": ["Every transition is moved up by 1.56 eV, which makes the least direct gap 5.63 eV, as in HSE06. The band gap in HSE06 is 5.43 eV, and without phonons nothing is absorbed between the two.", "The transition across r²SCAN+U's least direct gap, at Γ, is forbidden or nearly so: its Kane energy 2|p|²/m is under 0.01 eV. The first transition at that point whose mean Kane energy is 1 eV or more lies 1.38 eV higher.", "Direct absorption that is under 1 per μm, but can still matter in a thick piece, begins at the least direct gap of 5.63 eV.", "Up to 13 eV, the mean ε₂, smoothed by 0.1 eV, has 6 peaks, of which the lowest in energy and the most prominent are 1.7 at 6.5 eV, 2.2 at 7.3 eV, 4.1 at 7.9 eV and 2.9 at 9.5 eV.", "The remaining notes are on the crystal's structure and ground state.", "The magnetic order is undecided, since the lowest states are too close to rank with confidence.", "The gap depends on the order: in r²SCAN+U and on the same k-points, another state, with opposed spins and no net moment, has a gap that is 0.12 eV wider."]}, "run_times": {"this_property": ["HSE06 single point with band energies (9 atoms, 3×3×3 k-mesh, bands at 3 k-points, spin-polarised): 18 s on 16 vCPUs (Intel Xeon).", "r²SCAN+U single point with independent-particle optics, 2 runs (9 atoms, 6×6×6 k-mesh, spin-polarised): 17 s (1 k-point for the optics, 25 empty bands) and 3.2 min (42 empty bands, k·p interpolation between the k-points) on 4 vCPUs (AMD EPYC).", "Together these used 19 vCPU-minutes."]}}